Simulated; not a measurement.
{"formula": "Li2O2", "space_group": "Cmce", "property": "effective masses", "method": {"name": "r²SCAN without spin–orbit coupling or phonons, as the bare bands' conductivity masses, averaged over each edge's carriers at 300 K", "program": "The DFT code and BoltzTraP2 26.3.1", "known_error": "In our tests against HSE06 with spin–orbit coupling, r²SCAN's mean masses were 8% off for the electrons of 12 semiconductors and 13% off for the holes of nine, which were mostly too light."}, "notes": ["A carrier's mass is the harmonic mean over directions.", "The distance to the next band is the least at one k-point, among the states within 0.1 eV of the edge.", "Coordinates of k are in the reciprocal axes of the conventional cell.", "The remaining notes are on the crystal's structure and ground state.", "The gap in r²SCAN is typically 20 to 30% too narrow, by our tests."], "caution": "The crystal's structure or ground state is in some doubt; see the notes after the results.", "values": {"electron_mass_mₑ": 1.6, "electron_masses_by_direction_mₑ": {"along c": 0.98, "along b": 2.0, "along a": 3.1}, "electron_density_of_states_mass_mₑ": 3.3, "effective_density_of_conduction_states_at_300_K_per_cm3": 1.5e+20, "conduction_bottom_at": "near k = (0, 0, 0.44)", "distance_to_the_next_conduction_band_eV": 0.0, "hole_mass_mₑ": 2.2, "hole_masses_by_direction_mₑ": {"along b": 1.2, "along c": 2.6, "along a": 5.2}, "hole_density_of_states_mass_mₑ": 2.6, "effective_density_of_valence_states_at_300_K_per_cm3": 1e+20, "valence_top_at": "zone-boundary point k = (1, 0, 0)", "distance_to_the_next_valence_band_eV": 0.04}, "structure": {"cell": {"a": 5.282, "b": 5.191, "c": 4.985}, "sites": [["Li", "8e", 0.25, 0.15, 0.25], ["O", "8f", 0, 0.0969, 0.6118]], "relaxed_in": "r²SCAN", "starting_structure": "a guess, made by putting other elements into another crystal's structure, and relaxing or resizing it with learned potentials"}, "ground_state": {"method": "r²SCAN", "program": "dft", "energy_above_hull_meV_per_atom": 56, "magnetic_order": "none"}, "notes_on_the_results": {"notes": ["The remaining notes are on the crystal's structure and ground state.", "The crystal lies 56 meV per atom above another structure of this formula, one from the Materials Project in space group P6_3/mmc."]}, "run_times": {"this_property": ["r²SCAN single point with band energies, 6 runs (8 atoms, 144 k-points): from 5 s (bands at 1 k-point) to 7 s (bands at 320 k-points) on 4 vCPUs (AMD EPYC), summing to 39 s.", "BoltzTraP2, band interpolation and Boltzmann transport (8 atoms, 4 bands, 635 irreducible k-points): 12 s on 4 vCPUs (AMD EPYC).", "Together these used 3.4 vCPU-minutes."]}}